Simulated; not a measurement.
{"formula": "MgCu2In2", "space_group": "Pmmn", "property": "plasma frequency and Fermi velocity", "method": {"name": "r²SCAN", "program": "The DFT code and BoltzTraP2 26.3.1", "known_error": "In our tests on 28 metals, its plasma frequencies missed the measured ones by 13% in the median and were mostly too high, most of all in the magnets Fe and FeSn, at 1.7 and 2.6 times the measured."}, "notes": ["BoltzTraP2 interpolated the bands from 3375 irreducible k-points. The sums over the Fermi surface are at 300 K, without spin–orbit coupling. The plasma frequency is Drude's, unscreened. All electrons are taken to have one mean free path λ, which isn't calculated. Correlations that make electrons heavier are left out."], "structure": {"origin_choice": 2, "cell": {"a": 4.436, "b": 4.454, "c": 9.293}, "sites": [["Mg", "2a", 0.25, 0.25, 0.1717], ["Cu", "2b", 0.25, 0.75, 0.0085], ["Cu", "2b", 0.25, 0.75, 0.3306], ["In", "2a", 0.25, 0.25, 0.5002], ["In", "2a", 0.25, 0.25, 0.8307]], "relaxed_in": "r²SCAN", "starting_structure": "a calculated one from the Alexandria database"}, "values": {"plasma_frequency_eV": 7.0, "rms_fermi_velocity_1e5_m_per_s": 11.9, "resistivity_times_mean_free_path_1e-16_ohm_m2": 12.3, "lowest_plasma_frequency_eV": 5.6, "highest_plasma_frequency_eV": 7.9, "resistivity_times_mean_free_path_along_best_axis_1e-16_ohm_m2": 9.74, "resistivity_times_mean_free_path_along_worst_axis_1e-16_ohm_m2": 18.8}, "ground_state": {"method": "r²SCAN", "program": "dft", "energy_above_hull_meV_per_atom": 10, "magnetic_order": "none"}, "notes_on_the_results": {"notes": ["The plasma frequency is 7.90 eV along a, 7.31 along b and 5.60 along c, with a root mean square of 7.00. On their own k-mesh, these sums have 0.25 states per eV and atom at the Fermi level.", "The resistivity times λ is 9.74 × 10⁻¹⁶ Ω m² along a, 11.3 along b and 18.8 along c, with a harmonic mean of 12.3.", "The remaining notes are on the crystal's structure and ground state.", "The crystal lies 10 meV per atom above another structure of this formula, one built by analogy with a form of MgPd₂In₂, in space group P-3m1."]}, "run_times": {"this_property": ["r²SCAN single point with band energies, 11 runs (10 atoms, 252 k-points): from 11 s (bands at 82 k-points) to 30 s (bands at 1,276 k-points) on 16 vCPUs (AMD EPYC), summing to 3.7 min.", "BoltzTraP2, band interpolation and Boltzmann transport, 4 runs (10 atoms, 6 bands): from 10 s (82 irreducible k-points) to 16 s (1,276 irreducible k-points) on 4 vCPUs (AMD EPYC), summing to 50 s.", "BoltzTraP2, band interpolation and Boltzmann transport (10 atoms, 6 bands, 3,375 irreducible k-points): 47 s on 32 vCPUs (Intel Xeon).", "Together these used 88 vCPU-minutes."]}}